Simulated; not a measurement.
{"formula": "ScVO4", "space_group": "Cmcm", "property": "point defect", "of": {"defect": "Zr on Sc's site"}, "method": {"name": "r²SCAN supercell at one k-point, searched from several starting structures in PBEsol, relaxed in VASP, given its energies by single points in our DFT code, corrected for its size, and set against HSE06's band edges", "program": "VASP 6.6.1 for the supercells' structures, with our DFT code for their energies, our DFT code for the band edges and the permittivity, and pydefect 0.10.1 for the correction", "known_error": "Twenty donors' levels were 0.15 eV from measured ones on average, but the seven deeper than 0.1 eV were 0.4 off and the worst 1.4; formation energies were 0.5 eV off for Schottky and Frenkel pairs, nearly all in halides, and a like calculation of neutral oxygen vacancies was 0.8 eV off. All those tests but the oxygen vacancies' had VASP's energies for the supercells, and not our DFT code's. The cells weren't relaxed again in our DFT code, which would usually change the energies only slightly. A capture's relaxation and emission peak are more sensitive to that."}, "notes": ["Charges from +1 to −1 were calculated, in a supercell of 72 atoms whose images lie 9.5 Å apart. There, at one mean-value k-point, away from Γ, VASP relaxed eleven defect structures with PBEsol, and then, with r²SCAN, the best at each charge that the defect held. A relaxation stops, often at its first step in the second functional, once it is predicted to gain under 4 meV more in the first or 8 meV in the second, and that gain is counted. One that runs out of steps may have up to 50 meV left. The size correction (after Kumagai and Oba) uses a static permittivity of 12.6 to 14.8 by axis.", "Only the nearest neighbours are listed, so longer bonds may be left out. In such a compound of V, HSE06's gap may be too wide as well as too narrow, and the levels' depths err with it. The edges' error also passes into the formation energies of charged states, and of those with a shallow or localised carrier.", "The remaining notes are on the crystal's structure and ground state.", "In our tests on thirteen oxides of pentavalent V, the gap in r²SCAN was from 13% narrower than the measured one to 30% wider, and more often wider."], "caution": "Some of these results are doubtful; see the notes after them.", "values": {"host_band_gap_eV": 4.63, "stable_charges": [1, 0], "further_charges_may_be_stable": true, "transition_levels": [{"charges": "+1/0", "above_valence_band_eV": 3.78, "below_conduction_band_eV": 0.85, "kind": "electron localised at the defect"}], "formation_energy_with_fermi_level_at_valence_band_top_eV": {"+1": -2.75, "0": 1.03}, "formation_energy_with_fermi_level_in_mid_gap_eV": -0.43, "growth_for_these_energies": {"favours_the_defect": "most", "chemical_potentials_from_elements_at_0_K_eV": {"Zr": -7.33, "Sc": -6.98}, "in_equilibrium_with": ["solid V₉O₁₇", "solid V₆O₁₃ from the Materials Project", "solid ZrO₂ from the Materials Project"]}, "unpaired_electrons": {"+1": 0, "0": 1}, "capture_of_a_carrier": {"charge_before": 0, "captures": "hole", "zero_phonon_line_eV": 3.78, "relaxation_energy_eV": 0.98, "mean_phonon_energy_meV": 94, "huang_rhys_factor": 10.5, "classical_barrier_to_nonradiative_capture_eV": 1.99, "emission_peak_if_radiative_eV": 2.8, "emission_width_at_300_K_eV": 0.74}}, "structure": {"cell": {"a": 5.682, "b": 8.43, "c": 6.518}, "sites": [["Sc", "4a", 0, 0, 0], ["V", "4c", 0, 0.3599, 0.25], ["O", "8f", 0, 0.2449, 0.0433], ["O", "8g", 0.24, 0.9752, 0.25]], "relaxed_in": "r²SCAN", "starting_structure": "a calculated one from the Open Quantum Materials Database"}, "ground_state": {"method": "r²SCAN", "program": "our DFT code", "energy_above_hull_meV_per_atom": 13, "magnetic_order": "none"}, "notes_on_the_results": {"notes": ["Aligned by the mean electrostatic potential, HSE06's valence-band top lies 0.66 eV below r²SCAN's, and its conduction-band bottom 0.56 eV above r²SCAN's, whose gap is 3.41 eV with the supercell's settings. Unless it is said below, a deep level stays put while those edges move, so its depth changes by that edge's shift.", "The formation energies and levels are from single points in our DFT code with r²SCAN, at the same k-point, on the structures that VASP relaxed: the perfect cell's and the defect's at charges of +1, 0 and −1, and also as the trapped electron distorts it. The elements' energies are our DFT code's too, as the chemical potentials are. The structures, the spins, the orbitals that decide which states count and the relaxation that follows a capture are VASP's. So are r²SCAN's own gap and band edges above, and the energy by which the perfect crystal traps a carrier, which therefore compares only roughly with the energies here.", "At the level (+1/0) the electron is localised on a single V (one with 4 O neighbours). Its energy is taken from the orbital that it fills, in the distorted cell with that orbital empty, since r²SCAN would spread it out, and moves with the conduction-band bottom from r²SCAN to HSE06. It isn't known whether the defect can turn negative, since no starting structure put a second electron into the first one's distortion.", "At a charge of +1, it has 6 O at 2.08 to 2.12 Å, where Sc had 6 O at 2.08 to 2.14 Å. At a charge of 0 the defect has the localised electron. 74% of its orbital is on one V. The V's 4 bonds to O, of 1.67 to 1.76 Å, lengthen by between 0.03 and 0.07 Å.", "At a charge of 0 the defect can capture a hole from the valence-band top, which frees 3.78 eV. The atoms then move, by 1.4 amu^½ Å in mass-weighted distance, and give 0.98 eV to phonons, so the emission peaks at 2.80 eV. Of that relaxation, 0.31 eV is the correction for the cell's size, mostly for the ions' polarisation beyond it. The motion and its forces are only those within the cell. By the forces that set off that motion, the phonons' mean energy is 94 meV, and so the Huang–Rhys factor is 10. That makes the band 0.72 eV wide at half its height in the cold, and 0.74 eV at 300 K. The two states' parabolas cross 2.0 eV up, which is the classical barrier to capture without light. Any error in HSE06's gap passes into these energies. Stiff modes rule the phonons' mean energy, so the Huang–Rhys factor is a lower bound. This isn't the light of a transition within Zr's own d or f shells, which wasn't calculated. The hole is taken from its band's edge, though by this method it first traps itself in this crystal, by 0.45 eV, which would lower the zero-phonon line by as much. In our tests in GaN, this method's emission peaks were 0.15 to 0.9 eV too low.", "Where Zr has a partly filled d or f shell, its levels are less sure, since r²SCAN misplaces such a shell. At a charge of −1 the extra electrons spread widely from each of the search's usual starting structures that settled in PBEsol, whose conduction band lies too low. So four distorted starting structures were relaxed again at a k-point where that band lies 0.16 eV higher. None gave a settled structure with those electrons localised in the gap. A DX centre isn't ruled out.", "By this method an electron also traps itself in the perfect crystal, by 0.39 eV, so no more than the rest of its depth binds it to the defect.", "O₂ is taken as no richer than at 1000 K and 1 bar, and all else is at 0 K. With the Fermi level less than 2.75 eV above the valence-band top its energy is below zero, so it would form until it had pushed the Fermi level back.", "The remaining notes are on the crystal's structure and ground state.", "The crystal lies 13 meV per atom above another structure of this formula, a measured one (COD 4501809) in space group I4_1/amd."]}, "run_times": {"this_property": ["Our DFT code, r²SCAN single point (12 atoms, 60 k-points): 7 s on 4 vCPUs (AMD EPYC).", "Our DFT code, HSE06 single point with band energies (12 atoms, 45 k-points, bands at 5 k-points): 53 s on 16 vCPUs (AMD EPYC).", "Our DFT code, r²SCAN single point with band energies (12 atoms, 180 k-points, bands at 4 k-points): 8 s on 4 vCPUs (AMD EPYC).", "Our DFT code, r²SCAN DFPT Γ-point phonons, permittivity and Born charges with their ground state (12 atoms, 60 k-points, further k-points of its own for the field's response): 19 s on 16 vCPUs (AMD EPYC).", "pydefect, finite-size charge corrections, 19 runs: 2 to 4 s each on 4 vCPUs, summing to 56 s.", "Our DFT code, r²SCAN single point, 5 runs (72 atoms, 1 k-point): from 31 s to 87 s (spin-polarised) on 4 vCPUs (Intel Xeon), summing to 4.3 min.", "Our DFT code, r²SCAN single point with band energies (12 atoms, 180 k-points, bands at 16 k-points): 23 s on 4 vCPUs (Intel Xeon).", "Its runs, timed or not, include those on the perfect crystal, and any on an element, but not those behind its hull of competing phases."]}}